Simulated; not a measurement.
{"formula": "CrFeB3", "space_group": "Cmcm", "property": "electric field gradients and quadrupole couplings", "method": {"name": "r²SCAN", "program": "dft", "known_error": "In our tests on 74 crystals, none a known magnet or with a U, 83 quadrupole couplings lay typically 10% from the measured ones, but small ones can be far off, and in four salts with nearly degenerate d orbitals Fe's Mössbauer splittings were mostly 1.6 to 3 times too large."}, "notes": ["The gradients are for atoms at rest. Vzz is the tensor's principal value of largest size. A coupling is the size of eQVzz/h, for the isotope's tabulated quadrupole moment Q (Stone, IAEA, INDC(NDS)-0833, 2021). A site's number counts its element's sites in the structure's order.", "The gradients are those of the magnetic state, whose order, uneven filling of the orbitals or slight distortion can give a site a gradient or an asymmetry that the structure's symmetry forbids. Where it makes a site's atoms differ, the largest is given. An NQR line leaves out the hyperfine field of that order, which would split it.", "The remaining notes are on the crystal's structure and ground state.", "r²SCAN puts the magnetic metals Cr, Fe and Co too low in energy beside many of their compounds, so one that has been made can seem unstable, most of all where that element is among its competing phases.", "r²SCAN can give a metal moments that are too large, or that the real one lacks, and can choose the wrong order."], "caution": "Some of these results are doubtful; see the notes after them.", "values": {"sites": {"Cr": {"Vzz_1e21_V_per_m2": 2.62, "asymmetry": 0.41, "isotope": "53Cr", "quadrupole_coupling_size_MHz": 9.51, "highest_NQR_line_MHz": 4.89}, "Fe": {"Vzz_1e21_V_per_m2": -4.94, "asymmetry": 0.01}, "B1": {"Vzz_1e21_V_per_m2": -0.24, "asymmetry": 0.08, "Vzz_axis": "along b (towards a neighbouring B)", "isotope": "11B", "quadrupole_coupling_size_MHz": 0.231, "highest_NQR_line_MHz": 0.116}, "B2": {"Vzz_1e21_V_per_m2": 0.41, "asymmetry": 0.16, "Vzz_axis": "along a", "isotope": "11B", "quadrupole_coupling_size_MHz": 0.404, "highest_NQR_line_MHz": 0.203}, "B3": {"Vzz_1e21_V_per_m2": 0.31, "asymmetry": 0.51, "Vzz_axis": "along a", "isotope": "11B", "quadrupole_coupling_size_MHz": 0.306, "highest_NQR_line_MHz": 0.159}}}, "structure": {"cell": {"a": 3.018, "b": 17.555, "c": 2.958}, "sites": [["Cr", "4c", 0, 0.0718, 0.25], ["Fe", "4c", 0, 0.7966, 0.25], ["B", "4c", 0, 0.3786, 0.25], ["B", "4c", 0, 0.4753, 0.25], ["B", "4c", 0, 0.6765, 0.25]], "relaxed_in": "r²SCAN", "starting_structure": "a calculated one from the Open Quantum Materials Database"}, "ground_state": {"method": "r²SCAN", "program": "dft", "energy_above_hull_meV_per_atom": 9, "magnetic_order": "antiferromagnetic"}, "notes_on_the_results": {"notes": ["By Löwdin's projections, B1's p orbital along the axis of Vzz holds 0.89 electrons, and the two across it 0.90 each on average; B2's p orbital along the axis of Vzz holds 0.89 electrons, and the two across it 0.87 each on average; B3's p orbital along the axis of Vzz holds 0.91 electrons, and the two across it 0.91 each on average. These counts move charge from anions to cations, so they compare only between sites with like neighbours, and to about 0.03 electron. In our tests an imbalance of under 0.2 electron followed the gradient poorly.", "At Cr and Fe, a coarser mesh of k-points may change the gradient by up to a quarter, or by 0.04 × 10²¹ V/m² where it is small."]}, "run_times": {"this_property": ["r²SCAN single point with electric field gradients, 2 runs (10 atoms, spin-polarised): 1.7 min (2,592 k-points) and 3.0 min (5,040 k-points) on 16 vCPUs (AMD EPYC).", "r²SCAN single point (10 atoms, 1,152 k-points, spin-polarised): 57 s on 16 vCPUs (AMD EPYC).", "Together these used 91 vCPU-minutes."]}}